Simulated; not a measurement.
{"formula": "ZnAs2O4", "space_group": "P2_1/c", "property": "point defect", "of": {"defect": "As vacancy", "site": ["As", "4e", 0.0094, 0.7267, 0.0906]}, "method": {"name": "HSE06 supercell at one k-point, with the atoms held where r²SCAN+rVV10 left them after a search in PBEsol, and corrected for its size", "program": "VASP 6.6.1, with our DFT code for the band gap and the permittivities, and pydefect 0.10.1 for the correction", "known_error": "This sort of defect wasn't checked systematically, but donors' levels deeper than 0.1 eV were 0.3 eV from measured ones on average, and anion vacancies' 0.5 eV."}, "notes": ["Charges from +1 to −3 were calculated, in a supercell of 112 atoms whose images lie 10.0 Å apart. There, at one mean-value k-point, away from Γ, VASP relaxed 39 defect structures with PBEsol, and then, with r²SCAN+rVV10, the best at each charge that the defect held. A relaxation stops, often at its first step in the second functional, once it is predicted to gain under 4 meV more in the first or 8 meV in the second, and that gain is counted. One that runs out of steps may have up to 50 meV left. The size correction (after Kumagai and Oba) uses a static permittivity of 6.7 to 9.8 by axis. Of two sites it is on the one that is lowest at a charge of −3, by 0.23 eV in PBEsol. Its other charges were started only there, and on another site its levels may differ.", "Only the nearest neighbours are listed, so longer bonds may be left out.", "The remaining notes are on the crystal's structure and ground state.", "The gap in r²SCAN+rVV10 is typically 20 to 30% too narrow, by our tests."], "caution": "Some of these results are doubtful; see the notes after them.", "values": {"host_band_gap_eV": 4.84, "stable_charges": null, "transition_levels": [{"charges": "+1/-1", "above_valence_band_eV": null, "below_conduction_band_eV": null}, {"charges": "-1/-3", "above_valence_band_eV": 3.77, "below_conduction_band_eV": 1.07}]}, "structure": {"cell": {"a": 4.531, "b": 4.989, "c": 17.469, "beta": 91.07}, "sites": [["Zn", "4e", 0.2452, 0.0122, 0.2487], ["As", "4e", 0.0094, 0.7267, 0.0906], ["As", "4e", 0.4926, 0.7175, 0.9068], ["O", "4e", 0.0093, 0.2346, 0.8091], ["O", "4e", 0.1097, 0.6204, 0.9117], ["O", "4e", 0.3915, 0.6295, 0.0836], ["O", "4e", 0.496, 0.2372, 0.6936]], "relaxed_in": "r²SCAN+rVV10", "starting_structure": "a measured one from the Crystallography Open Database"}, "ground_state": {"method": "r²SCAN+rVV10", "program": "our DFT code", "energy_above_hull_meV_per_atom": 0, "magnetic_order": "none"}, "notes_on_the_results": {"notes": ["VASP then ran HSE06 on five of the defect's structures and on the perfect cell, with the atoms held. Those are the states that were stable in r²SCAN or might become so, and the hybrid hasn't tested any other charge. The valence-band top is the perfect cell's highest level, moved by r²SCAN's step from its k-point to the true top, and the gap of 4.8 eV is HSE06's by our DFT code.", "As the Fermi level rises through the gap, the defect's charge seems to go from +1 to −1, then −3. (+1/−1) isn't settled: at a charge of 0, its hole might trap itself in so polar a crystal, and no distortion that would trap it was calculated. Whatever that state's energy, the charges +1 and −1 cross 1.56 eV above the valence-band top and 3.28 eV below the conduction-band bottom, so the acceptor level is at least that deep. The charge of +1 may not be stable at all, since the state at a charge of 0 may lie lower. (−1/−3) lies 3.77 eV above the valence-band top and 1.07 eV below the conduction-band bottom. It takes more than one electron at once (negative U), and there the charge −2 lies 0.79 eV higher.", "Counting from the valence-band top, the study from r²SCAN+rVV10's energies, in the same gap, has (+1/−1) unsettled at 1.44 eV; (−1/−3) at 3.56 eV. Not all of that study's levels are settled.", "At a charge of −3, one As atom nearby moves 1.7 Å, to lie between two empty sites, and then has 3 O at 1.78 to 1.83 Å. At a charge of −1, one As atom nearby moves 1.4 Å, to lie between two empty sites, and then has 4 O at 1.65 to 1.74 Å. At a charge of +1, one As atom nearby moves 1.9 Å, to lie between two empty sites, and then has 4 O at 1.70 to 1.78 Å, while one other As atom moves 1.1 Å.", "At a charge of +1 at least one starting structure didn't settle, or rearranged the whole cell, and is left out. At a charge of −1 or above, the vacancy's holes can bond the anions around it in many ways. So further starting structures brought those anions together, or moved one towards the empty site. The most promising new structures, if any, were also relaxed in r²SCAN+rVV10, and count where it finds them clearly lower. A still lower one isn't ruled out.", "The study in r²SCAN has these doubts, which the hybrid hasn't tested. With the Fermi level at the conduction-band bottom, Zn on As's site and a distant vacancy of Zn together cost 0.7 eV less, so there this vacancy may turn into such a pair.", "HSE06 often makes so wide a gap too narrow, by a few tenths of an eV or, in the widest, by over 2 eV, so levels may lie further from one edge or both than is given, and one just inside the true gap may be missed.", "The remaining notes are on the crystal's structure and ground state.", "An estimate puts this formula's other structure higher. It rests on a stored DFT result in our DFT code's r²SCAN+D4, shifted by a fit to the scale of our DFT code's r²SCAN+rVV10. Only the shift depends on a structure that a learned potential relaxed."]}, "run_times": {"this_property": ["Our DFT code, r²SCAN single point, 2 runs (28 atoms): 12 s (24 k-points) and 58 s (96 k-points) on 4 vCPUs (Intel Xeon).", "Our DFT code, r²SCAN single point with band energies, 4 runs (28 atoms): from 17 s (50 k-points, bands at 4 k-points) to 98 s (24 k-points, bands at 32 k-points) on 4 vCPUs, summing to 4.3 min.", "Our DFT code, HSE06 single point with band energies (28 atoms, 18 k-points, bands at 2 k-points): 3.2 min on 16 vCPUs (Intel Xeon Platinum 8124M).", "Our DFT code, r²SCAN DFPT Γ-point phonons, permittivity and Born charges with their ground state (28 atoms, 24 k-points, further k-points of its own for the field's response): 3.6 min on 4 vCPUs (AMD EPYC).", "pydefect, finite-size charge corrections, 53 runs: 2 to 8 s each on 4 vCPUs, summing to 2.9 min.", "Its runs, timed or not, include those on the perfect crystal, and the semilocal search for the defect's structures."]}}